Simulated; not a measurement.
{"formula": "Zr2TiAs2", "space_group": "P4/mbm", "property": "Bader charges", "method": {"name": "r²SCAN, with Bader's analysis of the density", "program": "our DFT code", "known_error": "In our tests on over 100 crystals, our DFT code's and VASP's mean charges of an element differed by 0.01 e in the median, and by about 0.3 e at most, in perchlorates, where our DFT code's match a calculation with all the electrons."}, "notes": ["A Bader charge is not an oxidation state: in a salt it's usually smaller, and in an alloy it also counts how the atoms share the space.", "Our own script averages the atoms' charges, and gives any maximum of the density on a bond between two like atoms of a non-metal or metalloid to those atoms.", "Electrons between the atoms, as in an electride, count as an atom's unless the density has a maximum there."], "values": {"mean_charges_e": {"Zr": 1.27, "Ti": 0.9, "As": -1.72}, "mean_basin_volumes_Å3": {"Zr": 15.7, "Ti": 14.2, "As": 23.1}}, "structure": {"cell": {"a": 7.013, "c": 3.731}, "sites": [["Zr", "4g", 0.1594, 0.6594, 0], ["Ti", "2b", 0, 0, 0.5], ["As", "4h", 0.3538, 0.8538, 0.5]], "relaxed_in": "r²SCAN", "starting_structure": "a calculated one from the Alexandria database"}, "ground_state": {"method": "r²SCAN", "program": "our DFT code", "energy_above_hull_meV_per_atom": 109, "magnetic_order": "none"}, "run_times": {"this_property": ["Our DFT code, r²SCAN single point with Bader charges (10 atoms, 450 k-points): 37 s on 4 vCPUs (Intel Xeon)."]}}